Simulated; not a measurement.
{"formula": "Cu2Zn0.75Mn0.25SiS4", "space_group": "Pmn2_1", "property": "random alloy", "of": {"alloy": "Cu2Zn1-xMnxSiS4", "x": 0.25}, "method": {"name": "r²SCAN on a special quasirandom cell of 128 atoms, at 0 K and without the entropy of mixing; the gap is HSE06's without spin–orbit coupling, from that cell's highest filled level to its lowest empty one", "program": "The DFT code, and icet 4.0 for the arrangement", "known_error": "In our tests on 44 magnetic insulators of 3d metals, HSE06 missed the measured gap, mostly an edge of absorption, by 0.7 eV on average, and was usually too wide."}, "notes": ["The gap is that of one small arrangement, whose outermost levels may lie on a few atoms, so it can differ in a larger cell.", "In our tests two codes' mixing energies differed by up to 1.3 meV per atom, which here would be 0.06 eV in the interaction parameter.", "Without a U, r²SCAN's gap in a compound with moments on an open d shell can be several times too narrow, or missing.", "r²SCAN can choose the wrong magnetic order for an end member, or give one to a crystal that really has none.", "The cell holds only 4 Mn atoms, so it is a rough stand-in for a random alloy.", "The distances are means over each shared site's 4 nearest atoms."], "structure": {"cell": {"a": 7.355, "b": 6.403, "c": 6.126}, "sites": [["Cu", "4b", 0.248, 0.173, 0], [{"Zn": 0.75, "Mn": 0.25}, "2a", 0, 0.3471, 0.4908], ["Si", "2a", 0, 0.6718, 0.9899], ["S", "2a", 0, 0.3559, 0.8762], ["S", "2a", 0, 0.6827, 0.3401], ["S", "4b", 0.2356, 0.8348, 0.8708]], "relaxed_in": "r²SCAN", "starting_structure": "one between the relaxed Cu2ZnSiS4 and Cu2MnSiS4, both begun in the structure of Cu2ZnSiS4, which is a measured one from the Crystallography Open Database"}, "values": {"band_gap_eV": 2.7, "mixing_energy_meV_per_atom": 0.4, "interaction_parameter_eV_per_shared_site": 0.018, "formation_energy_eV_per_atom": -0.686, "net_spin_moment_μB_per_atom": 0.0, "mean_sizes_of_spin_moments_in_atomic_spheres_μB": {"Mn": 4.15}, "density_g_per_cm3": 3.99, "volume_Å3_per_atom": 18.03, "volume_above_vegards_law_percent": 0.0, "mean_nearest_neighbour_distances_Å": {"Zn–S": 2.35, "Mn–S": 2.41}}, "ground_state": {"method": "r²SCAN", "program": "dft", "energy_above_hull_meV_per_atom": 2}, "notes_on_the_results": {"notes": ["The cell's spins were started in the antiferromagnetic order that was found for Cu2MnSiS4. No other start was tried, so a lower state may exist, and a real alloy's spins may be disordered. The mixing energy is taken from each end member's own lowest state, which for Cu2ZnSiS4 has no moments.", "The structure is the supercell's average, in Cu2ZnSiS4's symmetry, and the atoms lie up to 0.07 Å from its sites. A learned potential took the relaxation's first steps, and DFT finished it.", "The formation energy is relative to fcc Cu, antiferromagnetic δ-Mn (lower in r²SCAN than its usual form), hcp Zn, diamond Si and orthorhombic S₈."]}, "run_times": {"this_property": ["r²SCAN single point, 2 runs (16 atoms): 17 s (150 k-points) and 30 s (36 k-points, spin-polarised) on 4 vCPUs (AMD EPYC).", "r²SCAN relaxation (16 atoms, 36 k-points, 4 steps): 11 s on 4 vCPUs (AMD EPYC).", "r²SCAN single point with band energies (16 atoms, 36 k-points, bands at 72 k-points): 8 s on 16 vCPUs (AMD EPYC).", "r²SCAN single point with band energies (16 atoms, 36 k-points, bands at 4 k-points): 16 s on 4 vCPUs (AMD EPYC).", "The learned potential PET-OMat, first guess at the structure, which DFT may not use (16 atoms): 8 s on 4 vCPUs (Intel Xeon).", "r²SCAN single point, 11 runs (spin-polarised): from 14 s (16 atoms, 24 k-points, light settings) to 46 s (32 atoms, 12 k-points, light settings) on 4 vCPUs (Intel Xeon), summing to 5.2 min.", "r²SCAN single point, 6 runs (spin-polarised): from 20 s (32 atoms, 16 k-points, light settings) to 9.8 min (128 atoms, 18 k-points) on 16 vCPUs (Intel Xeon), summing to 12 min.", "r²SCAN relaxation, 2 runs (spin-polarised, 5 steps): 13 s (16 atoms, 36 k-points) and 3.6 min (128 atoms, 6 k-points) on 16 vCPUs (Intel Xeon).", "r²SCAN single point with band energies, 4 runs (spin-polarised): from 1.7 min (32 atoms, 80 k-points, bands at 20 k-points) to 36 min (128 atoms, 18 k-points, bands at 70 k-points) on 16 vCPUs (Intel Xeon), summing to 51 min.", "The learned potential PET-OMat, relaxations of the shaken end members, with the choice of their supercell (128 atoms): 40 s on 4 vCPUs (AMD EPYC).", "icet and the learned potential PET-OMat, search for a special quasirandom structure, and its relaxation to start DFT from (128 atoms): 39 s on 4 vCPUs (AMD EPYC).", "HSE06 single point (128 atoms, 4 k-points, spin-polarised): 9.7 min on 32 vCPUs (Intel Xeon).", "Together these used 24 vCPU-hours.", "Its runs, timed or not, include those on its pure end members."]}}